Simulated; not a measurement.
{"series": "AlN with n Zn on cation sites and n Si on cation sites, in a cell of 48 formula units, as a film at -1% strain", "what_changes": "the number n", "about": "These values are gathered from the members' own records, and the series may have further members that aren't given here. A pair of members is compared in the methods that have both. The methods disagree on it if two put it in opposite orders, each by more than any stated margin, and it's otherwise too close to tell if one is within that margin. Signs are counted likewise. A percentage is null where the mean size is within the margin. Agreement between methods doesn't show that they're right.", "quantities": [{"quantity": "the wurtzite phase's gap, in eV", "methods_and_checks": ["DFT, from structures that the learned potential PET-MAD proposed. Each semilocal functional has its own relaxations, and any other method is a single point on those of r²SCAN+rVV10. A film is a bulk cell, strained from its own composition's stress-free wurtzite phase. The gap counts a defect's level. The nearest checks against measurements follow. The HSE06 gap, against AlScN, AlBN, AlYN and ZnMgO films: 12% off on 13 values (mark 10%); the changes are 39% off; 7 of 8 go the right way. This missed our marks."], "members": [{"member": "n = 0 (Al48N48)", "r²SCAN+rVV10": 5.11, "r²SCAN": 5.12, "PBEsol": 4.32, "LDA": 4.63, "HSE06": 5.85, "G₀W₀@r²SCAN": 6.65}, {"member": "n = 4 (Al40Zn4Si4N48)", "r²SCAN+rVV10": 3.96, "r²SCAN": 3.97, "PBEsol": 3.29, "LDA": 3.54, "HSE06": 4.81}, {"member": "n = 8 (Al32Zn8Si8N48)", "r²SCAN+rVV10": 3.12, "r²SCAN": 3.13, "PBEsol": 2.53, "LDA": 2.78, "HSE06": 4.0}], "agreement": {"margin": 0.03, "all methods": {"on_each_member's_sign": {"agree": 3, "disagree": 0}, "on_each_pair's_order": {"agree": 3, "disagree": 0}}, "r²SCAN against r²SCAN+rVV10": {"on_each_member's_sign": {"agree": 3, "disagree": 0}, "on_each_pair's_order": {"agree": 3, "disagree": 0}, "mean_difference": 0.01, "mean_absolute_difference_as_percent_of_the_mean_size": 0.2, "mean_absolute_difference_in_changes_between_members_as_percent_of_their_mean_size": 0.0}, "PBEsol against r²SCAN+rVV10": {"on_each_member's_sign": {"agree": 3, "disagree": 0}, "on_each_pair's_order": {"agree": 3, "disagree": 0}, "mean_difference": -0.683, "mean_absolute_difference_as_percent_of_the_mean_size": 16.8, "mean_absolute_difference_in_changes_between_members_as_percent_of_their_mean_size": 10.1}, "LDA against r²SCAN+rVV10": {"on_each_member's_sign": {"agree": 3, "disagree": 0}, "on_each_pair's_order": {"agree": 3, "disagree": 0}, "mean_difference": -0.413, "mean_absolute_difference_as_percent_of_the_mean_size": 10.2, "mean_absolute_difference_in_changes_between_members_as_percent_of_their_mean_size": 7.0}, "HSE06 against r²SCAN+rVV10": {"on_each_member's_sign": {"agree": 3, "disagree": 0}, "on_each_pair's_order": {"agree": 3, "disagree": 0}, "mean_difference": 0.823, "mean_absolute_difference_as_percent_of_the_mean_size": 20.3, "mean_absolute_difference_in_changes_between_members_as_percent_of_their_mean_size": 7.0}}}, {"quantity": "the barrier to uniform reversal by the layered hexagonal structure, in meV per formula unit", "methods_and_checks": ["DFT, from structures that the learned potential PET-MAD proposed. Each semilocal functional has its own relaxations, and any other method is a single point on those of r²SCAN+rVV10. A film is a bulk cell, strained from its own composition's stress-free wurtzite phase. A barrier is its top over the starting state, so it leaves out the larger climb from any lower structure on the way. Barriers have no measured values. The nearest checks against measurements follow, for r²SCAN+rVV10. The steepest slope of a uniform reversal's energy against its polarisation, in stress-free cells, against alloy films' coercive fields: 4.0 times as large on 9 values (mark 50%). This missed our marks. In clamped AlScN it's 6 times. Films switch by nuclei and moving walls. That slope's relative changes, against those of coercive fields: the changes are 39% off; 12 of 14 go the right way. This met our marks."], "members": [{"member": "n = 0 (Al48N48)", "r²SCAN+rVV10": 519.0, "r²SCAN": 522.8, "PBEsol": 478.8, "LDA": 490.9, "HSE06": 514.1, "RPA@r²SCAN": 517.4}, {"member": "n = 4 (Al40Zn4Si4N48)", "r²SCAN+rVV10": 532.0, "r²SCAN": 534.1, "PBEsol": 490.4, "LDA": 503.3, "HSE06": 529.9}, {"member": "n = 8 (Al32Zn8Si8N48)", "r²SCAN+rVV10": 573.3, "r²SCAN": 571.0, "PBEsol": 536.1, "LDA": 553.8, "HSE06": 573.3}], "agreement": {"margin": 2.0, "all methods": {"on_each_member's_sign": {"agree": 3, "disagree": 0}, "on_each_pair's_order": {"agree": 3, "disagree": 0}}, "r²SCAN against r²SCAN+rVV10": {"on_each_member's_sign": {"agree": 3, "disagree": 0}, "on_each_pair's_order": {"agree": 3, "disagree": 0}, "mean_difference": 1.2, "mean_absolute_difference_as_percent_of_the_mean_size": 0.5, "mean_absolute_difference_in_changes_between_members_as_percent_of_their_mean_size": 11.2}, "PBEsol against r²SCAN+rVV10": {"on_each_member's_sign": {"agree": 3, "disagree": 0}, "on_each_pair's_order": {"agree": 3, "disagree": 0}, "mean_difference": -39.7, "mean_absolute_difference_as_percent_of_the_mean_size": 7.3, "mean_absolute_difference_in_changes_between_members_as_percent_of_their_mean_size": 8.1}, "LDA against r²SCAN+rVV10": {"on_each_member's_sign": {"agree": 3, "disagree": 0}, "on_each_pair's_order": {"agree": 3, "disagree": 0}, "mean_difference": -25.4, "mean_absolute_difference_as_percent_of_the_mean_size": 4.7, "mean_absolute_difference_in_changes_between_members_as_percent_of_their_mean_size": 16.9}, "HSE06 against r²SCAN+rVV10": {"on_each_member's_sign": {"agree": 3, "disagree": 0}, "on_each_pair's_order": {"agree": 3, "disagree": 0}, "mean_difference": -2.33, "mean_absolute_difference_as_percent_of_the_mean_size": 0.4, "mean_absolute_difference_in_changes_between_members_as_percent_of_their_mean_size": 9.0}}}, {"quantity": "the barrier on the lowest free path found, in meV per formula unit", "methods_and_checks": ["DFT, from structures that the learned potential PET-MAD proposed. Each semilocal functional has its own relaxations, and any other method is a single point on those of r²SCAN+rVV10. A film is a bulk cell, strained from its own composition's stress-free wurtzite phase. A barrier is its top over the starting state, so it leaves out the larger climb from any lower structure on the way. On a free path the rows of atoms needn't reverse in step, so its barrier depends on the cell's size. The main method is r²SCAN+rVV10. The other methods have only the saddle that is highest in the main one. Barriers have no measured values. The nearest checks against measurements follow, for r²SCAN+rVV10. The steepest slope of a uniform reversal's energy against its polarisation, in stress-free cells, against alloy films' coercive fields: 4.0 times as large on 9 values (mark 50%). This missed our marks. In clamped AlScN it's 6 times. Films switch by nuclei and moving walls. That slope's relative changes, against those of coercive fields: the changes are 39% off; 12 of 14 go the right way. This met our marks."], "members": [{"member": "n = 0 (Al48N48)", "r²SCAN+rVV10": 101.4, "r²SCAN": 97.4, "PBEsol": 99.2, "LDA": 103.2, "HSE06": 98.3}, {"member": "n = 4 (Al40Zn4Si4N48)", "r²SCAN+rVV10": 94.2, "r²SCAN": 90.1, "PBEsol": 91.1, "LDA": 95.2, "HSE06": 90.4}, {"member": "n = 8 (Al32Zn8Si8N48)", "r²SCAN+rVV10": 94.9, "r²SCAN": 90.7, "PBEsol": 92.1, "LDA": 96.3, "HSE06": 91.7}], "agreement": {"margin": 2.0, "all methods": {"on_each_member's_sign": {"agree": 3, "disagree": 0}, "on_each_pair's_order": {"agree": 2, "disagree": 0, "too_close_to_tell": 1}}, "r²SCAN against r²SCAN+rVV10": {"on_each_member's_sign": {"agree": 3, "disagree": 0}, "on_each_pair's_order": {"agree": 2, "disagree": 0, "too_close_to_tell": 1}, "mean_difference": -4.1, "mean_absolute_difference_as_percent_of_the_mean_size": 4.2, "mean_absolute_difference_in_changes_between_members_as_percent_of_their_mean_size": 2.8}, "PBEsol against r²SCAN+rVV10": {"on_each_member's_sign": {"agree": 3, "disagree": 0}, "on_each_pair's_order": {"agree": 2, "disagree": 0, "too_close_to_tell": 1}, "mean_difference": -2.7, "mean_absolute_difference_as_percent_of_the_mean_size": 2.8, "mean_absolute_difference_in_changes_between_members_as_percent_of_their_mean_size": 12.5}, "LDA against r²SCAN+rVV10": {"on_each_member's_sign": {"agree": 3, "disagree": 0}, "on_each_pair's_order": {"agree": 2, "disagree": 0, "too_close_to_tell": 1}, "mean_difference": 1.4, "mean_absolute_difference_as_percent_of_the_mean_size": 1.4, "mean_absolute_difference_in_changes_between_members_as_percent_of_their_mean_size": 11.1}, "HSE06 against r²SCAN+rVV10": {"on_each_member's_sign": {"agree": 3, "disagree": 0}, "on_each_pair's_order": {"agree": 2, "disagree": 0, "too_close_to_tell": 1}, "mean_difference": -3.37, "mean_absolute_difference_as_percent_of_the_mean_size": 3.5, "mean_absolute_difference_in_changes_between_members_as_percent_of_their_mean_size": 9.7}}}, {"quantity": "the polarisation that reverses by the layered hexagonal structure, in μC/cm²", "methods_and_checks": ["DFT, from structures that the learned potential PET-MAD proposed. Each semilocal functional has its own relaxations, and any other method is a single point on those of r²SCAN+rVV10. A film is a bulk cell, strained from its own composition's stress-free wurtzite phase. The nearest checks against measurements follow, for r²SCAN+rVV10. The polarisation, against the remanent one of AlScN, AlBN, AlYN, AlGdN, GaScN and ZnMgO films: 7% off on 15 values (mark 10%); the changes are 37% off; 6 of 6 go the right way. This met our marks."], "members": [{"member": "n = 0 (Al48N48)", "r²SCAN+rVV10": 139.8, "r²SCAN": 139.5, "PBEsol": 138.8, "LDA": 141.1}, {"member": "n = 4 (Al40Zn4Si4N48)", "r²SCAN+rVV10": 141.2, "r²SCAN": 140.8, "PBEsol": 140.4, "LDA": 142.7}, {"member": "n = 8 (Al32Zn8Si8N48)", "r²SCAN+rVV10": 142.7, "r²SCAN": 142.2, "PBEsol": 142.0, "LDA": 144.6}], "agreement": {"margin": 0.3, "all methods": {"on_each_member's_sign": {"agree": 3, "disagree": 0}, "on_each_pair's_order": {"agree": 3, "disagree": 0}}, "r²SCAN against r²SCAN+rVV10": {"on_each_member's_sign": {"agree": 3, "disagree": 0}, "on_each_pair's_order": {"agree": 3, "disagree": 0}, "mean_difference": -0.4, "mean_absolute_difference_as_percent_of_the_mean_size": 0.3, "mean_absolute_difference_in_changes_between_members_as_percent_of_their_mean_size": 6.9}, "PBEsol against r²SCAN+rVV10": {"on_each_member's_sign": {"agree": 3, "disagree": 0}, "on_each_pair's_order": {"agree": 3, "disagree": 0}, "mean_difference": -0.833, "mean_absolute_difference_as_percent_of_the_mean_size": 0.6, "mean_absolute_difference_in_changes_between_members_as_percent_of_their_mean_size": 10.3}, "LDA against r²SCAN+rVV10": {"on_each_member's_sign": {"agree": 3, "disagree": 0}, "on_each_pair's_order": {"agree": 3, "disagree": 0}, "mean_difference": 1.57, "mean_absolute_difference_as_percent_of_the_mean_size": 1.1, "mean_absolute_difference_in_changes_between_members_as_percent_of_their_mean_size": 20.7}}}]}